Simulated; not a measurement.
{"formula": "Ga2VO4", "space_group": "Imma", "property": "surface energy and work function", "of": {"face": "(0 1 1)", "termination": "half a plane of Ga, with Ga at 0.57 Å and O at 1.14 Å beneath it as cut"}, "method": {"name": "r²SCAN on a slab", "program": "dft", "known_error": "In our r²SCAN tests on four faces of Fe and Ni, work functions were 0.25 to 1.0 eV too low, and Fe's mean surface energy matched measurement; other magnets' are untested."}, "notes": ["The slab was started in the crystal's magnetic order, and no other was tried at the face.", "The surface stress is rough: in our test on one face of a metal, it went from 0.8 to 1.9 N/m with the mesh and the thickness.", "The moments are sizes, for each element's outermost atoms, however deep those lie. Each is within a sphere whose radius is about 0.4 of its atom's shortest bond, so a change in that bond at the face changes the value by that alone.", "The cut leaves half of one plane on each side, and a face that ends in a whole plane can have very different values.", "The cut breaks 16.8 Ga–O (1.86 to 2.03 Å) bonds per nm², for the two new faces together.", "The slab's atoms weren't shaken in DFT, so any distortion that orders the orbitals at the face may have been missed. In our tests with a U on six faces whose ions have a choice of orbitals, shaking lowered two surface energies, by 12 and 23%.", "The slab is bare and stoichiometric. A learned potential (PET-OMat) chose its cut and starting positions, from which r²SCAN relaxed it. A reconstruction may have been missed, and no other thickness was tried.", "The remaining notes are on the crystal's structure and ground state.", "Without a U, r²SCAN can turn an insulating oxide or halide with moments into a metal.", "r²SCAN can give a metal moments that are too large, or that the real one lacks, and can choose the wrong order."], "caution": "Some of these results are doubtful; see the notes after them.", "values": {"surface_energy_J_per_m2": 0.82, "work_function_eV": 4.41, "tensile_surface_stress_averaged_over_directions_N_per_m": -0.6, "outer_atoms_move_out_from_slab_middle_A": {"Ga": 0.3}, "moment_within_spheres_of_topmost_atoms_μB": {"V": 1.42}, "their_moment_within_spheres_in_the_crystal_μB": {"V": 2.08}}, "structure": {"cell": {"a": 5.734, "b": 6.034, "c": 8.425}, "sites": [["Ga", "4a", 0, 0, 0], ["Ga", "4e", 0, 0.25, 0.6347], ["V", "4c", 0.25, 0.25, 0.25], ["O", "8h", 0, -0.0012, 0.2341], ["O", "8i", 0.2356, 0.25, 1.0005]], "relaxed_in": "r²SCAN", "starting_structure": "a calculated one from the Alexandria database", "slab": {"atoms": 84, "thickness_A": 14.7, "surface_cell": {"a": 5.73, "b": 10.36, "gamma": 90.0}}}, "ground_state": {"method": "r²SCAN", "program": "dft", "energy_above_hull_meV_per_atom": 73, "magnetic_order": "antiferromagnetic"}, "notes_on_the_results": {"notes": ["In r²SCAN+U (U = 1 eV on V) the crystal is a metal. Here it's relaxed and cut without the U, which our slabs keep only for closed shells, or for magnets with a clear gap. The slab's d or f electrons may still have settled in other orbitals than the crystal's, which isn't checked directly.", "Another cut of this face gives 0.88 J/m², as the mean of its two sides."]}, "run_times": {"this_property": ["The learned potential PET-OMat, first guess at the structure, which DFT may not use (28 atoms): 8 s on 4 vCPUs (Intel Xeon).", "The learned potential PET-OMat, screening and relaxations of candidate slabs, 4 runs: from 99 s (at most 96 atoms, 1 face) to 3.9 min (at most 155 atoms, 5 faces) on 16 vCPUs (AMD EPYC), summing to 10 min.", "r²SCAN relaxation in a fixed cell, 6 runs (spin-polarised, cell with vacuum): from 89 s (56 atoms, 42 k-points, 5 steps) to 9.7 min (84 atoms, 24 k-points, 7 steps) on 16 vCPUs (AMD EPYC), summing to 33 min.", "r²SCAN single point, 9 runs (spin-polarised): from 46 s (28 atoms, 720 k-points) to 8.7 min (84 atoms, 54 k-points, cell with vacuum) on 16 vCPUs (AMD EPYC), summing to 43 min.", "Together these used 23 vCPU-hours.", "These runs were for 6 cuts of its faces together."]}}